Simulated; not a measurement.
{"formula": "Mg2Pd2Au", "space_group": "C2/m", "property": "orbital make-up of the electronic states", "method": {"name": "r²SCAN, with Löwdin's projections of the states", "program": "our DFT code", "known_error": "In our tests on 61 crystals, our DFT code and VASP agreed within 0.05 eV on a centre and 1 point on a share nine times in ten, but another choice of orbitals often changes a share by 10 to 60% of itself, and typically moves a centre by 0.1 eV, or by 0.3 for an early metal's d and 0.7 for a metal's p."}, "notes": ["Our DFT code projects the states on free atoms' orbitals, made orthogonal by Löwdin's method, and our own script averages over energy, so counts and shares are approximate.", "A shell's centre is the mean energy of the middle 80% of its filled states, over all its element's atoms, and its marks are the means around their 10% and 90% points. Its count includes its share of the bonds, so a formally empty shell has one too.", "Energies are from the Fermi level, and states are counted down to −12 eV. A shell may have gaps between its marks, so its centre is a mean and needn't be a level. Weight in a distant band can pull a mark far out, and the centre too.", "Densities of states are of both spins, and are converged to about 5%, except beside narrow peaks and in dips. Those at the Fermi level are averaged over about 0.1 eV, so beside a steep edge they take in its tail.", "These states are calculated without spin–orbit coupling, which would split Au 5d."], "caution": "Some of these results are doubtful; see the notes after them.", "structure": {"cell": {"a": 8.867, "b": 4, "c": 6.263, "beta": 132.99}, "sites": [["Mg", "4i", 0.4175, 0, 0.2111], ["Pd", "4i", 0.2005, 0, 0.6126], ["Au", "2a", 0, 0, 0]], "relaxed_in": "r²SCAN", "starting_structure": "a calculated one from the Alexandria database"}, "values": {"filled_shells": {"Pd 4d": {"electrons_per_atom": 9.6, "centre_eV": -2.67, "lower_mark_eV": -4.6, "upper_mark_eV": -1.4}, "Au 5d": {"electrons_per_atom": 9.8, "centre_eV": -4.9, "lower_mark_eV": -5.6, "upper_mark_eV": -2.6}}, "states_at_the_fermi_level_per_eV_per_atom": 0.32, "mean_states_per_eV_per_atom_in_ranges_from_the_fermi_level": {"−1.5 to 0 eV": 0.54, "−0.3 to 0 eV": 0.32, "0 to 0.3 eV": 0.32, "0 to 1.5 eV": 0.3}, "shares_at_the_fermi_level_percent": {"Pd 4d": 24, "Au 5d": 4, "the rest": 72}, "states_at_the_fermi_level_per_eV_per_atom_of_its_element": {"Pd 4d": 0.2, "Au 5d": 0.063}}, "ground_state": {"method": "r²SCAN", "program": "our DFT code", "energy_above_hull_meV_per_atom": 81, "magnetic_order": "none"}, "notes_on_the_results": {"notes": ["Within 1.5 eV of the Fermi level the density of states, per eV and atom and averaged over about 0.1 eV, is highest (1.43) at the lower end of that range. Within 1.5 eV of the Fermi level it is lowest (0.25) at the upper end of that range.", "The rest of the states lies in shells that aren't named, such as most elements' outer s, or in no orbital, as between the atoms. At the Fermi level it is so large that the named shells are a poor description. Most metals' empty p shells aren't projected on, so their neighbours' counts and shares take in part of that weight."]}, "run_times": {"this_property": ["Our DFT code, r²SCAN single point with density of states (5 atoms, 10×10×10 k-mesh, 19×19×19 k-mesh for the density of states): 2.2 min on 16 vCPUs (Intel Xeon)."]}}